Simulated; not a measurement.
{"formula": "Sc2CoSn6", "space_group": "Cmmm", "property": "optical response and colour of a metal", "method": {"name": "r²SCAN", "program": "dft", "known_error": "In our tests on 21 metals, its reflectance near 633 nm missed the measured one by 4 percentage points in the median, but by 19 to 28 in copper, TiN and AuAl₂, and in an earlier test by 38 in VN."}, "notes": ["The spectrum is that of independent particles, without local fields or spin–orbit coupling. The free electrons' damping isn't calculated, but taken as 0.1 eV. The transitions between bands are smeared by 0.1 eV, and their lifetimes, which would smooth peaks and dips, are left out.", "A reflectance is a flat surface's at normal incidence, and the colour is that of its mirror reflection in daylight. They and ε are means over polarisations. The film is free-standing and has that mean ε, and the sunlight is AM1.5G. The sphere is far smaller than the wavelength, and a value for a range is a mean over photon energy. The dip is the lowest clear local minimum from 390 to 750 nm, and its place is only rough.", "The lowest plasmon is taken as the first energy at which ε₁ rises through zero with an ε₂ under 2, or under 5 if that zero is sharp. The strongest peak of energy loss can lie far higher. Over 8 eV ε₁ often grazes zero, so the plasmon can be many eV wide, and another zero could have counted. Its energy hasn't been tested against measurement.", "The remaining notes are on the crystal's structure and ground state.", "r²SCAN puts the magnetic metals Cr, Fe and Co too low in energy beside many of their compounds, so one that has been made can seem unstable, most of all where that element is among its competing phases. r²SCAN puts grey tin, the reference for Sn, about 0.1 eV per atom too far below white tin, the metal (against the real difference in Mehl et al., arXiv:2010.07168). So a metal's formation energy can be about 0.1 eV too high for each Sn atom, as our fit to measured intermetallics also finds, with a wide scatter. That changes its energy above the hull only where elemental Sn is a competing phase."], "structure": {"cell": {"a": 4.241, "b": 22.128, "c": 4.276}, "sites": [["Sc", "4i", 0, 0.1791, 0], ["Co", "2c", 0.5, 0, 0.5], ["Sn", "4i", 0, 0.4294, 0], ["Sn", "4j", 0, 0.071, 0.5], ["Sn", "4j", 0, 0.2955, 0.5]], "relaxed_in": "r²SCAN", "starting_structure": "a calculated one, made by putting other elements into a structure from the Materials Project or the Crystallography Open Database and relaxing it with the learned potential PET-OMat"}, "values": {"unscreened_plasma_energy_of_free_electrons_eV": 4.13, "least_unscreened_plasma_energy_over_polarisations_eV": 3.07, "polarisation_of_plasmon_and_onset": "along a", "lowest_plasmon_eV": 14.54, "interband_onset_eV": null, "reflectance_percent": {"450 nm": 54, "550 nm": 57, "633 nm": 58, "650 nm": 58}, "permittivity_at_633_nm": {"ε1": 0.93, "ε2": 27}, "dip_in_reflectance": {"wavelength_nm": 460, "reflectance_percent": 53}, "interband_ε2": {"0.5 eV": 75, "0.75 eV": 43, "1 eV": 22, "1.25 eV": 25, "1.5 eV": 28, "2 eV": 26, "3 eV": 20, "5 eV": 9.8}, "colour_CIELAB": {"L*": 80, "a*": 0, "b*": 2, "C*": 2}, "sunlight_absorbed_by_an_opaque_piece_percent": 41, "daylight_through_a_10_nm_film_percent": 18, "width_of_hyperbolic_range_eV": 0.0, "absorption_of_a_small_sphere_in_water_um2_per_um3": {"400 to 700 nm": 12, "700 to 1350 nm": 4.9}, "mean_interband_ε2_from_800_to_2500_nm": 34}, "ground_state": {"method": "r²SCAN", "program": "dft", "energy_above_hull_meV_per_atom": 28, "magnetic_order": "none"}, "notes_on_the_results": {"notes": ["The free electrons' plasma energy is 4.13 eV (5.0 along a, 3.1 along b and 4.1 along c). The plasmon is given for light polarised along a, where the crystal conducts best. That polarisation's ε₁ first rises through zero at 1.14 eV, but with an ε₂ of 22 that is too damped to count as a plasmon. The lowest zero that is sharp, or has little loss, is the plasmon at 14.54 eV.", "Up to 8 eV, the mean ε₂ of the transitions between bands has a local peak of 28 at 1.6 eV. For light polarised along a, the ε₂ of the transitions between bands is already over 1 at 0.3 eV, the lowest energy that is looked at, so no onset is given. A clear window, in which it stays under 1 just above the plasmon, is looked for only where the plasmon lies under 5 eV.", "At 633 nm, by axis, ε is 3.8 + 30i along a, −2.3 + 22i along b and 1.3 + 30i along c. Depending on the polarisation, it reflects 58% along a, 57% along b and 59% along c, a contrast of 2 points.", "The absorption of a small sphere of it in water has no strong, clear peak between 0.5 and 5 eV, but rises to 52 μm² per μm³ by 5 eV. The sphere's plasmon needs ε₁ near −3.5 and a small ε₂.", "From 1.63 eV to 2.86 eV, ε₁ is negative for one polarisation and positive for another, and that is the widest of several such stretches. But to count as hyperbolic it has to be larger in size than ε₂ in both, and no such range is 0.05 eV wide. Within that stretch it comes nearest at 1.84 eV, where ε is 6.1 + 30i along a, −3.6 + 25i along b and 5.2 + 30i along c."]}, "run_times": {"this_property": ["r²SCAN single point with independent-particle optics (9 atoms, 280 k-points, 135 bands, k·p interpolation between the k-points): 3.2 min on 4 vCPUs (Intel Xeon)."]}}